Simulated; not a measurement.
{"formula": "CeAgVO5", "space_group": "C2/c", "property": "Bader charges", "method": {"name": "r²SCAN, with Bader's analysis of the density", "program": "our DFT code", "known_error": "In our tests on over 100 crystals, our DFT code's and VASP's mean charges of an element differed by 0.01 e in the median, and by about 0.3 e at most, in perchlorates, where our DFT code's match a calculation with all the electrons."}, "notes": ["A Bader charge is not an oxidation state: in a salt it's usually smaller, and in an alloy it also counts how the atoms share the space.", "Our own script averages the atoms' charges, and gives any maximum of the density on a bond between two like atoms of a non-metal or metalloid to those atoms.", "The remaining notes are on the crystal's structure and ground state.", "r²SCAN puts Cu's and Ag's filled d levels too high, so such a compound's gap is typically 0.8 to 1.5 eV too narrow, and can close."], "structure": {"cell": {"a": 8.134, "b": 9.016, "c": 8.131, "beta": 116.92}, "sites": [["Ag", "4e", 0, 0.3184, 0.25], ["Ce", "4a", 0, 0, 0], ["V", "4e", 0, 0.6475, 0.25], ["O", "4e", 0, 0.0777, 0.25], ["O", "8f", 0.0398, 0.2435, 0.601], ["O", "8f", 0.1876, 0.4654, 0.871]], "relaxed_in": "r²SCAN", "starting_structure": "a calculated one from the Alexandria database"}, "values": {"mean_charges_e": {"Ag": 0.72, "Ce": 2.46, "V": 2.27, "O": -1.09}, "mean_basin_volumes_Å3": {"Ag": 22.8, "Ce": 16.1, "V": 7.7, "O": 17.3}}, "ground_state": {"method": "r²SCAN", "program": "our DFT code", "energy_above_hull_meV_per_atom": 61, "magnetic_order": "none"}, "run_times": {"this_property": ["Our DFT code, r²SCAN single point with Bader charges (16 atoms, 144 k-points): 11 s on 16 vCPUs (AMD EPYC)."]}}